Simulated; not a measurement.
{"formula": "NaSm3GeS7", "space_group": "P6_3", "property": "orbital make-up of the electronic states", "method": {"name": "r²SCAN, with Löwdin's projections of the states", "program": "our DFT code", "known_error": "In our tests on 61 crystals, our DFT code and VASP agreed within 0.05 eV on a centre and 1 point on a share nine times in ten, but another choice of orbitals often changes a share by 10 to 60% of itself, and typically moves a centre by 0.1 eV, or by 0.3 for an early metal's d and 0.7 for a metal's p."}, "notes": ["Our DFT code projects the states on free atoms' orbitals, made orthogonal by Löwdin's method, and our own script averages over energy, so counts and shares are approximate.", "A shell's centre is the mean energy of the middle 80% of its filled states, over all its element's atoms, and its marks are the means around their 10% and 90% points. Its count includes its share of the bonds, so a formally empty shell has one too.", "Energies are from the valence-band top, and states are counted down to −17 eV. A shell may have gaps between its marks, so its centre is a mean and needn't be a level. Weight in a distant band can pull a mark far out, and the centre too.", "The shares of the highest filled and the lowest empty state are means over any states that are degenerate with them. Those within 0.3 eV can differ, since a flatter band nearby can outweigh that state.", "The rest of the states lies in shells that aren't named, such as most elements' outer s, or in no orbital, as between the atoms. Most metals' empty p shells aren't projected on, so their neighbours' counts and shares take in part of that weight.", "The d shell of Sm is wide enough to take in part of the neighbours' states, so its weight in the filled states can be too high.", "The remaining notes are on the crystal's structure and ground state.", "Sm is calculated as trivalent, with its 4f electrons held in the core, so their moment and levels are left out. Its PAW file is pslibrary's, regenerated with an added f projector that was set by agreement with VASP.", "Sm's empty 4f level may really lie below the conduction band, and narrow the gap.", "The gap in r²SCAN is usually too narrow, unless a real 4f level lies inside it."], "values": {"filled_shells": {"Sm 5d": {"electrons_per_atom": 1.8, "centre_eV": null, "lower_mark_eV": null, "upper_mark_eV": -0.9}, "Ge 4s": {"electrons_per_atom": 1.2, "centre_eV": -9.92, "lower_mark_eV": -14.0, "upper_mark_eV": -6.1}, "Ge 4p": {"electrons_per_atom": 2.1, "centre_eV": null, "lower_mark_eV": null, "upper_mark_eV": -2.4}, "S 3p": {"electrons_per_atom": 4.7, "centre_eV": -1.99, "lower_mark_eV": -4.1, "upper_mark_eV": -0.5}}, "shares_within_0.3_eV_of_the_valence_band_top_percent": {"S 3p": 93, "Sm 5d": 5, "the rest": 2}, "shares_within_0.3_eV_of_the_conduction_band_bottom_percent": {"Sm 5d": 53, "S 3p": 21, "Ge 4s": 13, "Ge 4p": 1, "the rest": 11}, "shares_of_the_highest_filled_state_percent": {"S 3p": 95, "Sm 5d": 3, "the rest": 2}, "shares_of_the_lowest_empty_state_percent": {"Sm 5d": 81, "S 3p": 5, "Ge 4p": 3, "the rest": 11}}, "structure": {"cell": {"a": 10.135, "c": 5.831}, "sites": [["Na", "2a", 0, 0, 0], ["Sm", "6c", 0.1298, 0.361, 0.2769], ["Ge", "2b", "1/3", "2/3", 0.8605], ["S", "2b", "1/3", "2/3", 0.4856], ["S", "6c", 0.0951, 0.2595, 0.7474], ["S", "6c", 0.1046, 0.5849, 0.017]], "relaxed_in": "r²SCAN", "starting_structure": "a calculated one from the Materials Project"}, "ground_state": {"method": "r²SCAN", "program": "our DFT code", "energy_above_hull_meV_per_atom": 18, "magnetic_order_without_4f_moments": "none"}, "notes_on_the_results": {"notes": ["Part of Sm 5d lies far down, among the s bands, which pull its lower mark down to −11.2 eV, and can pull its centre too, which comes out at −3.12 eV, so neither is given as a value.", "Part of Ge 4p lies far down, among the s bands, which pull its lower mark down to −12.4 eV, and can pull its centre too, which comes out at −6.40 eV, so neither is given as a value."]}, "run_times": {"this_property": ["Our DFT code, r²SCAN single point with density of states (24 atoms, 45 k-points, 490-point k-mesh for the density of states): 76 s on 16 vCPUs (AMD EPYC)."]}}